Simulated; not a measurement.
{"formula": "Mg3BN3", "space_group": "P6_3/mmc", "property": "point defect", "of": {"defect": "N vacancy", "site": ["N", "2c", "1/3", "2/3", 0.25]}, "method": {"name": "DD-RSH-CAM supercell at one k-point, with the atoms held where r²SCAN left them after a search in PBEsol, and corrected for its size", "program": "VASP 6.6.1, with our DFT code for the band gap and the permittivities, and pydefect 0.10.1 for the correction", "known_error": "Seven anion vacancies' levels were 0.2 eV from measured ones on average."}, "notes": ["The remaining notes are on the crystal's structure and ground state.", "The gap in r²SCAN is typically 20 to 30% too narrow, by our tests."], "caution": "Some of these results are doubtful; see the notes after them.", "values": {"host_band_gap_eV": 3.54, "stable_charges": [2, 1, 0], "further_charges_may_be_stable": true, "transition_levels": [{"charges": "+2/+1", "above_valence_band_eV": 1.03, "below_conduction_band_eV": 2.51}, {"charges": "+1/0", "above_valence_band_eV": 3.47, "below_conduction_band_eV": 0.07, "kind": "shallow donor"}]}, "structure": {"cell": {"a": 3.535, "c": 16.006}, "sites": [["Mg", "2b", 0, 0, 0.25], ["Mg", "4f", "1/3", "2/3", 0.1227], ["B", "2a", 0, 0, 0], ["N", "2c", "1/3", "2/3", 0.25], ["N", "4e", 0, 0, 0.0837]], "relaxed_in": "r²SCAN", "starting_structure": "a measured one from the Crystallography Open Database"}, "ground_state": {"method": "r²SCAN", "program": "our DFT code", "energy_above_hull_meV_per_atom": 16, "magnetic_order": "none"}, "notes_on_the_results": {"notes": ["Charges from +3 to +1 were calculated, in a supercell of 126 atoms whose images lie 10.6 Å apart. There, at one mean-value k-point, away from Γ, VASP relaxed seven defect structures with PBEsol, and then, with r²SCAN, the best at each charge that the defect held. A relaxation stops, often at its first step in the second functional, once it is predicted to gain under 4 meV more in the first or 8 meV in the second, and that gain is counted. One that runs out of steps may have up to 50 meV left. The size correction (after Kumagai and Oba) uses a static permittivity of 6.3 to 13.6 by axis. Of two sites it is on the one that is lowest at a charge of +3, by 0.96 eV in PBEsol. Its other charges were started only there, and on another site its levels may differ.", "VASP then ran DD-RSH-CAM on three of the defect's structures and on the perfect cell, with the atoms held. Those are the states that were stable in r²SCAN or might become so, and the hybrid hasn't tested any other charge. The valence-band top is the perfect cell's highest level, moved by r²SCAN's step from its k-point to the true top, and the gap of 3.5 eV is DD-RSH-CAM's by our DFT code. DD-RSH-CAM's share of exact exchange falls from 100% at short range to 26% at long range, which is the inverse of the crystal's electronic permittivity, and is half way between at 0.4 Å.", "As the Fermi level rises through the gap, the defect's charge goes from +2 to +1, then 0. (+2/+1) lies 1.03 eV above the valence-band top and 2.51 eV below the conduction-band bottom. (+1/0) is shallow: no supercell had that charge, and a hydrogen-like model with a calculated band mass of 0.35 free-electron masses binds it by roughly 0.071 eV. No negative state was found to be stable in the gap.", "Counting from the valence-band top, the study from r²SCAN's energies, in HSE06's gap of 2.5 eV, has (+2/+1) at 0.35 eV; (+1/0) shallow, about 0.071 eV from the conduction-band bottom by a hydrogen-like model. That puts (+2/+1) 2.18 eV below HSE06's conduction-band bottom.", "At a charge of +2, with one unpaired electron and 58% of the atoms' spin on six N and two Mg, its 5 nearest Mg (at first 2.04 Å away) move about 0.25 Å outwards. At a charge of +1, its 5 nearest Mg (at first 2.04 Å away) move about 0.1 Å outwards.", "No run was made at a charge of 0, so a deeper state there isn't ruled out. No run was made at a negative charge, since the search stops where PBEsol shows no level of the defect's own for more electrons, so such a state isn't ruled out.", "A shallow level's depth isn't the hybrid's own, since the model takes its mass and permittivity from the study in r²SCAN. In the study in r²SCAN, the last hole at a charge of +2 is bound hardly more deeply, if at all, than one that traps itself in the perfect crystal, which gains perhaps 0.23 eV with its self-interaction avoided. So it may belong or pass to the host, and that charge may not be stable.", "The remaining notes are on the crystal's structure and ground state.", "Only estimates put some other structures of this formula higher, so one may still be lower. They rest partly on a stored DFT result in our DFT code's r²SCAN+rVV10, shifted by a fit to the scale of our DFT code's r²SCAN, and partly on a structure that a learned potential relaxed, and DFT didn't."]}, "run_times": {"this_property": ["Our DFT code, r²SCAN DFPT permittivity and Born charges with their ground state (14 atoms, 128 k-points, further k-points of its own for the field's response): 10 s on 16 vCPUs (AMD EPYC).", "Our DFT code, RPA@r²SCAN dielectric matrix at one q-point with its ground state (14 atoms, 9 k-points, 723 empty bands, 150 eV screening cutoff): 11 s on 16 vCPUs (AMD EPYC).", "Our DFT code, DD-RSH-CAM single point (14 atoms, 98 k-points): 20 s on 16 vCPUs (AMD EPYC).", "Our DFT code, r²SCAN single point (14 atoms, 98 k-points): 6 s on 4 vCPUs (AMD EPYC).", "Our DFT code, HSE06 single point (14 atoms, 98 k-points): 17 s on 16 vCPUs (AMD EPYC).", "Our DFT code, r²SCAN single point with band energies (14 atoms, 128 k-points, bands at 4 k-points): 8 s on 4 vCPUs (AMD EPYC).", "Our DFT code, r²SCAN DFPT Γ-point phonons, permittivity and Born charges with their ground state (14 atoms, 128 k-points, further k-points of its own for the field's response): 18 s on 16 vCPUs (AMD EPYC).", "pydefect, finite-size charge corrections, 13 runs: 2 to 4 s each on 4 vCPUs (AMD EPYC), summing to 36 s.", "Its runs, timed or not, include those on the perfect crystal, and the semilocal search for the defect's structures."]}}